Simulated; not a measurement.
{"formula": "K3NaCe3S8", "space_group": "R-3m", "property": "effective masses", "method": {"name": "r²SCAN+rVV10 without spin–orbit coupling or phonons, as the bare bands' conductivity masses, averaged over each edge's carriers at 300 K", "program": "The DFT code and BoltzTraP2 26.3.1"}, "notes": ["A carrier's mass is the harmonic mean over directions.", "The distance to the next band is the least at one k-point, among the states within 0.1 eV of the edge.", "A density-of-states mass gives the effective density of states at 300 K, and can lie under the conductivity mass where a band isn't parabolic.", "Values are capped at 50 mₑ. A heavier mass is only rough, and the interpolation's noise can make it far too light.", "Coordinates of k are in the reciprocal axes of the conventional cell.", "The remaining notes are on the crystal's structure and ground state.", "r²SCAN leaves the 4f electron of trivalent Ce at the Fermi level, which can make an insulator a metal. A partly filled 4f shell has several states in r²SCAN, and a calculation can end in one that is up to 0.1 eV per atom above the lowest."], "caution": "Some of these results are doubtful; see the notes after them.", "values": {"electron_mass_mₑ": "over 50", "electron_masses_by_direction_mₑ": {"in the ab plane": "over 50", "along c": "over 50"}, "electron_density_of_states_mass_mₑ": 42, "effective_density_of_conduction_states_at_300_K_per_cm3": 6.8e+21, "conduction_bottom_at": "zone-boundary point k = (0, 0, 1.5)", "distance_to_the_next_conduction_band_eV": 0.0, "hole_mass_mₑ": 5.9, "hole_masses_by_direction_mₑ": {"in the ab plane": 5.1, "along c": 8.7}, "hole_density_of_states_mass_mₑ": 8.5, "effective_density_of_valence_states_at_300_K_per_cm3": 6.2e+20, "valence_top_at": "zone-boundary point k = (0, 0.5, 1)", "distance_to_the_next_valence_band_eV": 0.0}, "structure": {"cell": {"a": 8.178, "c": 21.582}, "sites": [["K", "9d", 0.5, 0, 0.5], ["Na", "3a", 0, 0, 0], ["Ce", "9e", 0.5, 0, 0], ["S", "6c", 0, 0, 0.2637], ["S", "18h", 0.1566, 0.8434, 0.6002]], "relaxed_in": "r²SCAN+rVV10", "starting_structure": "a calculated one from the Alexandria database"}, "ground_state": {"method": "r²SCAN+rVV10", "program": "dft", "energy_above_hull_meV_per_atom": 76, "magnetic_order": "none"}, "notes_on_the_results": {"notes": ["Electrons, whose edge lies at the zone-boundary point k = (0, 0, 1.5): 71 mₑ in the ab plane and 1800 along c, with a harmonic mean of 100. Their density-of-states mass, with all bands and valleys, is 41.9 mₑ. At the edge's own wavevector, the next band lies 0.01 eV higher. Among the states within 0.1 eV of the edge, that vertical distance falls to zero.", "The gap of these bands, 1.08 eV, is well under HSE06's with spin–orbit coupling, 1.84, so their edges may be other states than the real ones, or have other shapes.", "The conduction band may be cerium's 4f, which r²SCAN misplaces.", "The remaining notes are on the crystal's structure and ground state.", "At its size, the gap in r²SCAN+rVV10 is typically 20 to 40% too narrow, by our tests, and can be under half the real one.", "Its Ce comes out tetravalent, with no moment, which is doubtful in a compound without N, O, F or Cl: in our tests Ce was trivalent in all 30 such compounds that had a gap and a measured structure, though most of their formulas ask for that. So the real crystal, if it exists, may have moments on Ce, and then a narrower gap or none, whatever the method's usual error."], "on_the_method": {"known_error": "We have no test on bands as narrow as its electrons' and holes', whose masses depend strongly on the functional, and whose real carriers often hop as small polarons."}}, "run_times": {"this_property": ["r²SCAN+rVV10 single point with band energies (15 atoms, 3×3×3 k-mesh, bands at 19 k-points): 22 s on 4 vCPUs (Intel Xeon).", "r²SCAN+rVV10 single point with band energies, 4 runs (15 atoms, 3×3×3 k-mesh): from 13 s (bands at 137 k-points) to 43 s (bands at 320 k-points) on 16 vCPUs (Intel Xeon), summing to 1.8 min.", "BoltzTraP2, band interpolation and Boltzmann transport (15 atoms, 20 bands, 189 irreducible k-points): 9 s on 4 vCPUs (AMD EPYC).", "Together these used 31 vCPU-minutes."]}}